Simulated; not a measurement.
{"material": "amorphous SiO₂/largely crystalline HfO₂ with an oxide layer of 75% Mg and 25% Ta", "family": "dipole layers between amorphous silica and largely crystalline hafnia", "design": {"dopant": "Mg", "codopant": "Ta", "share": 25}, "added_cations_1e14_per_cm2": {"Mg": 5.44, "Ta": 1.81}, "method": "Learned potentials made this structure. NEP89 quenched the two films, and PET-MAD relaxed them, and then, with every mass set to 25 u, melted the middle of the stack at 5000 K, held it at 3200 K for 4.5 ps, cooled it to 1400 K in 9 ps and then to 100 K, and relaxed it. r²SCAN at 500 eV (PAW, Γ point, dipole correction) then relaxed it for up to 12 steps, towards 0.12 eV/Å. Atoms tagged 0 stayed where the potentials put them, and those tagged 2 moved as one body. The undoped stacks' and crystalline oxides' values were calculated beforehand in the DFT code, with the same PAW files. A threshold shift is the vacuum step of a blank, which is the same stack with a layer of HfO₂, less this stack's.", "check_against_measurements": "This method missed its check: for six elements, differences between mean shifts were 0.32 V off, where 0.25 was allowed and predicting no change gives 0.44. That supports a large change's direction, and not its size. The other quantities are unchecked.", "limits": "There is no silicon channel, gate metal or fixed charge, and the layer was put at the interface by hand. The potentials have no explicit long-range electrostatics. PET-MAD's energies favour large dipoles more than r²SCAN's do, so it probably exaggerates differences between layers. The slab's free faces can set its gap. The melt's height is fixed by an assumed volume for each oxide, which the added thickness mostly repeats.", "note": "This is one small glass. Its step scatters from glass to glass by 0.6 to 1.2 V, depending on the layer, so only the mean of many is a prediction. A state's shares are as the DFT code divides it among the atoms, and another division would give other shares.", "zero_of_the_shifts": "The blank only adds HfO₂ to HfO₂, which should shift nothing, yet its vacuum step lies 0.26 ± 0.05 V from that of the stack with no layer, for an unknown cause. So the zero of these shifts is unsure by about that much, and those from the blank were mostly more negative than the measured ones.", "threshold_shift_of_all_cells_V": {"mean": -0.267, "standard_error": 0.081, "cells": 128, "mean_from_the_stack_with_no_layer": -0.003}, "r2SCAN": {"vacuum_step_hafnia_less_silica_eV": -1.235, "slab_gap_eV": 4.221, "highest_filled_state_shares": {"Si": 0.0, "O": 0.95, "Hf": 0.04, "Mg": 0.01, "Ta": 0.0}, "lowest_empty_state_shares": {"Si": 0.0, "O": 0.4, "Hf": 0.6, "Mg": 0.0, "Ta": 0.0}, "threshold_shift_V": -0.138, "largest_force_left_eV_per_angstrom": 0.098, "dopants": {"Mg": {"effective_coordination_number": 4.45, "oxygen_bond_angstrom": 2.032, "share_of_its_oxygens_on_Si": 0.25, "share_of_its_oxygens_on_Hf": 0.67}, "Ta": {"effective_coordination_number": 4.62, "oxygen_bond_angstrom": 1.904, "share_of_its_oxygens_on_Si": 0.33, "share_of_its_oxygens_on_Hf": 0.33}}, "Si_O_Si_bridges": 43, "oxygens_on_one_Si": 10, "O_O_bonds": 0}, "structure_from_the_learned_potentials": {"cell_angstrom": [10.5, 10.5, 28.0], "elements": "Si Si Si O Si O Si O O O O Si Si Si Si O O Si O Si Si O O Si O Si O O Si O O Si O Si O Si Si O Si Si Si O O O O O O O O Si O O O O Si O O O O O O O O O O O O O O O O O O Hf Hf O O O O O O O O O Hf O O O O O O O O Hf O O O Hf O Hf O O Hf O Hf Hf Hf O O O Hf O O Hf Hf O O Hf O O Hf Hf O O O Hf Hf O O Hf Hf O Hf O O O O Hf Hf O O Hf O O Mg O Mg O O O Ta O O Ta O O O Mg Mg Mg O Mg O", "tags": "1011110001110111010111011010011010000100011100000101010010010000010101112111121121112221222121112212112211222222221122221121211112112121121212211111111111111111111", "positions_angstrom": [[3.645, 5.846, 10.923], [4.583, 10.281, 5.958], [7.289, 6.749, 10.763], [1.468, 3.767, 17.846], [10.226, 5.843, 13.982], [8.396, 3.824, 9.896], [7.96, 3.932, 8.344], [3.571, 0.845, 5.2], [2.392, 4.998, 7.462], [1.326, 3.087, 10.952], [6.166, 6.818, 9.558], [8.159, 1.698, 13.415], [2.43, 1.911, 5.717], [2.126, 1.664, 10.78], [4.768, 2.98, 10.349], [2.668, 0.815, 9.513], [4.439, 0.126, 7.561], [1.465, 4.102, 12.262], [9.932, 1.533, 7.217], [7.531, 3.754, 11.266], [10.158, 10.272, 10.521], [3.819, 4.949, 15.419], [4.771, 2.489, 8.739], [5.45, 7.864, 12.692], [4.451, 4.545, 10.398], [3.667, 1.329, 8.363], [3.129, 6.536, 9.56], [2.744, 3.464, 5.289], [8.448, 7.494, 6.515], [8.719, 5.583, 14.474], [4.931, 2.415, 14.269], [3.612, 7.319, 6.246], [5.62, 7.286, 14.211], [7.721, 10.218, 5.777], [0.664, 5.128, 5.597], [2.115, 6.365, 8.294], [6.062, 6.389, 7.984], [6.996, 0.728, 12.902], [2.249, 4.91, 5.838], [8.604, 1.15, 8.07], [9.87, 1.815, 5.613], [0.943, 0.597, 11.259], [0.174, 8.959, 9.708], [8.802, 7.016, 10.215], [9.361, 3.34, 5.276], [0.924, 1.578, 5.148], [7.606, 2.42, 7.886], [9.434, 7.773, 7.793], [8.337, 8.736, 5.475], [10.014, 7.536, 9.251], [4.711, 6.505, 7.124], [3.676, 2.129, 11.272], [7.852, 10.403, 7.39], [9.343, 9.587, 11.741], [9.651, 4.77, 6.019], [9.295, 4.494, 7.592], [0.67, 6.423, 9.037], [6.132, 10.405, 5.432], [3.072, 6.178, 5.189], [8.277, 3.076, 12.522], [4.128, 8.732, 5.659], [7.008, 7.414, 7.209], [8.808, 6.131, 5.685], [6.715, 4.896, 7.974], [2.352, 7.602, 7.255], [7.868, 2.053, 14.972], [8.712, 0.802, 5.034], [4.461, 6.838, 11.878], [2.51, 1.845, 7.344], [9.207, 0.722, 9.561], [7.179, 5.309, 11.529], [2.479, 5.296, 11.899], [8.552, 1.741, 22.893], [3.239, 7.11, 18.843], [5.52, 8.915, 17.145], [4.414, 6.994, 17.096], [1.994, 8.692, 19.275], [8.522, 3.492, 20.939], [3.79, 10.175, 17.035], [4.814, 9.33, 12.686], [0.867, 8.727, 22.966], [4.596, 8.749, 19.154], [6.632, 4.974, 15.883], [9.638, 5.293, 19.228], [4.676, 5.229, 21.423], [8.555, 8.734, 22.902], [8.519, 10.48, 20.947], [8.397, 9.077, 14.775], [5.796, 3.483, 21.126], [3.306, 1.734, 22.905], [8.525, 6.991, 20.937], [1.838, 1.563, 18.879], [0.552, 6.986, 21.137], [0.305, 5.292, 17.188], [9.395, 3.592, 17.066], [6.991, 7.492, 17.181], [3.307, 8.724, 22.893], [7.266, 6.982, 22.519], [9.763, 1.881, 19.32], [9.932, 5.238, 21.424], [0.763, 9.94, 14.45], [4.302, 1.587, 19.373], [7.26, 3.487, 22.519], [3.273, 6.963, 20.945], [3.368, 3.049, 15.142], [2.954, 10.405, 18.88], [9.932, 8.732, 21.436], [3.266, 10.486, 20.948], [3.267, 3.474, 20.939], [3.305, 5.22, 22.899], [9.932, 1.735, 21.431], [0.865, 1.735, 22.961], [0.862, 5.235, 22.957], [7.263, 10.484, 22.527], [5.229, 0.444, 13.806], [0.698, 5.453, 15.231], [0.544, 3.485, 21.14], [2.017, 10.481, 22.536], [6.116, 8.73, 22.951], [0.545, 10.482, 21.153], [8.279, 3.587, 18.855], [3.168, 3.173, 18.853], [6.111, 5.234, 22.948], [0.104, 4.857, 12.715], [8.552, 5.242, 22.89], [5.214, 5.04, 17.13], [8.345, 0.336, 18.864], [10.329, 7.428, 13.508], [7.203, 1.986, 18.837], [2.015, 6.977, 22.53], [8.297, 6.924, 18.66], [9.619, 6.977, 17.209], [4.675, 1.734, 21.429], [9.33, 8.76, 19.208], [6.113, 1.74, 22.952], [7.0, 5.132, 18.582], [4.104, 5.162, 19.14], [4.683, 8.728, 21.426], [0.393, 1.833, 17.462], [5.791, 10.484, 21.142], [6.919, 10.06, 17.795], [2.016, 3.481, 22.528], [5.798, 6.979, 21.128], [2.733, 8.29, 15.27], [0.961, 1.436, 13.926], [4.244, 3.206, 17.145], [3.869, 6.792, 15.031], [1.578, 1.878, 15.812], [6.889, 7.826, 11.895], [1.637, 6.62, 17.84], [9.746, 9.244, 13.58], [5.871, 10.027, 15.422], [1.22, 10.134, 17.268], [2.348, 9.998, 15.658], [9.615, 0.97, 13.457], [3.152, 0.581, 14.31], [6.238, 2.808, 10.962], [0.446, 8.391, 18.027], [8.131, 3.908, 15.401], [7.753, 0.209, 15.894], [9.286, 0.627, 17.099], [7.323, 6.792, 15.23], [1.971, 3.132, 13.475]]}, "structure_after_r2SCAN": {"cell_angstrom": [10.5, 10.5, 28.0], "elements": "Si Si Si O Si O Si O O O O Si Si Si Si O O Si O Si Si O O Si O Si O O Si O O Si O Si O Si Si O Si Si Si O O O O O O O O Si O O O O Si O O O O O O O O O O O O O O O O O O Hf Hf O O O O O O O O O Hf O O O O O O O O Hf O O O Hf O Hf O O Hf O Hf Hf Hf O O O Hf O O Hf Hf O O Hf O O Hf Hf O O O Hf Hf O O Hf Hf O Hf O O O O Hf Hf O O Hf O O Mg O Mg O O O Ta O O Ta O O O Mg Mg Mg O Mg O", "tags": "1011110001110111010111011010011010000100011100000101010010010000010101112111121121112221222121112212112211222222221122221121211112112121121212211111111111111111111", "positions_angstrom": [[3.56, 5.866, 10.9], [4.583, 10.281, 5.958], [7.256, 6.815, 10.742], [1.125, 3.815, 17.55], [9.966, 5.839, 13.746], [8.386, 3.846, 9.9], [7.96, 3.932, 8.344], [3.571, 0.845, 5.2], [2.392, 4.998, 7.462], [1.286, 3.148, 10.735], [6.138, 6.851, 9.541], [7.91, 1.692, 13.296], [2.43, 1.911, 5.717], [2.084, 1.713, 10.727], [4.714, 3.017, 10.33], [2.65, 0.815, 9.507], [4.439, 0.126, 7.561], [1.277, 4.158, 12.061], [9.932, 1.533, 7.217], [7.479, 3.827, 11.24], [10.134, 10.297, 10.494], [3.545, 5.013, 15.144], [4.771, 2.489, 8.739], [5.334, 7.943, 12.605], [4.342, 4.564, 10.358], [3.667, 1.329, 8.363], [3.124, 6.597, 9.539], [2.744, 3.464, 5.289], [8.448, 7.494, 6.515], [8.466, 5.575, 14.256], [4.655, 2.478, 14.12], [3.612, 7.319, 6.246], [5.45, 7.42, 14.142], [7.721, 10.218, 5.777], [0.664, 5.128, 5.597], [2.115, 6.365, 8.294], [6.062, 6.389, 7.984], [6.749, 0.788, 12.676], [2.249, 4.91, 5.838], [8.604, 1.15, 8.07], [9.87, 1.815, 5.613], [0.884, 0.671, 11.274], [0.184, 8.984, 9.704], [8.778, 7.064, 10.208], [9.361, 3.34, 5.276], [0.924, 1.578, 5.148], [7.606, 2.42, 7.886], [9.434, 7.773, 7.793], [8.337, 8.736, 5.475], [10.013, 7.555, 9.254], [4.711, 6.505, 7.124], [3.626, 2.156, 11.259], [7.852, 10.403, 7.39], [9.209, 9.618, 11.619], [9.651, 4.77, 6.019], [9.295, 4.494, 7.592], [0.665, 6.433, 9.04], [6.132, 10.405, 5.432], [3.072, 6.178, 5.189], [8.151, 3.129, 12.527], [4.128, 8.732, 5.659], [7.008, 7.414, 7.209], [8.808, 6.131, 5.685], [6.715, 4.896, 7.974], [2.352, 7.602, 7.255], [7.52, 2.022, 14.828], [8.712, 0.802, 5.034], [4.386, 6.82, 11.873], [2.51, 1.845, 7.344], [9.21, 0.762, 9.548], [7.143, 5.378, 11.501], [2.327, 5.354, 11.812], [8.137, 1.806, 22.64], [2.862, 7.168, 18.593], [5.143, 8.96, 16.874], [4.065, 7.038, 16.872], [1.619, 8.746, 19.032], [8.107, 3.556, 20.685], [3.507, 10.352, 16.814], [4.646, 9.376, 12.462], [0.452, 8.792, 22.713], [4.201, 8.82, 18.886], [6.356, 5.032, 15.699], [9.274, 5.34, 18.971], [4.261, 5.294, 21.17], [8.14, 8.798, 22.649], [8.104, 10.545, 20.693], [8.09, 9.038, 14.649], [5.381, 3.547, 20.873], [2.891, 1.798, 22.652], [8.11, 7.056, 20.684], [1.458, 1.635, 18.638], [0.137, 7.05, 20.884], [-0.055, 5.335, 16.927], [9.06, 3.618, 16.804], [6.609, 7.522, 17.02], [2.892, 8.789, 22.64], [6.851, 7.047, 22.266], [9.388, 1.945, 19.064], [9.517, 5.302, 21.171], [0.492, 9.888, 14.297], [3.914, 1.658, 19.124], [6.845, 3.552, 22.266], [2.858, 7.027, 20.692], [3.079, 3.13, 14.949], [2.573, 10.468, 18.631], [9.517, 8.797, 21.183], [2.851, 10.551, 20.695], [2.852, 3.538, 20.686], [2.89, 5.285, 22.646], [9.518, 1.799, 21.178], [0.45, 1.8, 22.708], [0.448, 5.3, 22.704], [6.848, 10.549, 22.274], [4.951, 0.539, 13.561], [0.444, 5.466, 14.99], [0.129, 3.549, 20.887], [1.602, 10.545, 22.283], [5.702, 8.795, 22.697], [0.13, 10.547, 20.9], [7.923, 3.623, 18.594], [2.8, 3.245, 18.605], [5.696, 5.298, 22.695], [-0.113, 4.906, 12.445], [8.137, 5.306, 22.637], [4.924, 5.125, 16.934], [7.979, 0.385, 18.611], [10.056, 7.426, 13.31], [6.846, 2.03, 18.526], [1.6, 7.041, 22.277], [7.939, 6.969, 18.436], [9.219, 7.001, 16.93], [4.26, 1.799, 21.176], [8.979, 8.798, 18.97], [5.698, 1.804, 22.699], [6.631, 5.169, 18.384], [3.731, 5.23, 18.915], [4.268, 8.793, 21.173], [0.049, 1.878, 17.199], [5.376, 10.548, 20.889], [6.574, 10.05, 17.56], [1.601, 3.545, 22.274], [5.383, 7.044, 20.875], [2.609, 8.409, 15.063], [0.769, 1.389, 13.625], [3.921, 3.308, 16.928], [3.634, 6.845, 14.756], [1.306, 1.863, 15.577], [6.808, 7.891, 11.862], [1.254, 6.667, 17.602], [9.46, 9.232, 13.468], [5.533, 10.108, 15.174], [0.937, 10.177, 17.03], [2.108, 10.096, 15.435], [9.349, 0.944, 13.371], [2.833, 0.615, 13.975], [6.184, 2.903, 10.927], [0.084, 8.452, 17.768], [7.789, 3.914, 15.144], [7.413, 0.197, 15.707], [8.973, 0.619, 16.878], [7.149, 6.856, 15.12], [1.703, 3.156, 13.268]]}, "run_times": ["melt and quench of 2 cells with the learned potential PET-MAD, 64 runs (163 atoms): 2,509 to 5,820 s each on 4 vCPUs (AMD EPYC, Intel Xeon).", "r²SCAN relaxation, 128 runs (163 atoms): 96 to 949 s each on 16 vCPUs (AMD EPYC, Intel Xeon).", "HSE06 single point, 4 runs (163 atoms): 372 to 1,101 s each on 16 vCPUs (AMD EPYC, Intel Xeon)."]}